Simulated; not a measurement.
{"formula": "Sc2HfTiP4", "space_group": "P2/m", "property": "relaxed structure and formation energy", "method": {"name": "r²SCAN", "program": "dft", "known_error": "On compounds other than oxides and halides in our tests, it missed measured formation enthalpies by 0.06 eV per atom and volumes by 1.6% on average. Its competing phases and elements may have used any of our builds. Put on one zero, their energies agreed within 0.13 meV per atom in nine of ten, but about one magnetic run in fifty ended in another state."}, "notes": ["A learned potential took the relaxation's first steps, and DFT finished it. No distortion of lower symmetry was looked for, except any that an order of spins or orbitals brings, so the crystal may be unstable against one.", "The values with spin–orbit coupling rest on a further run, with no atom moved. All the others leave it out.", "The hull is built from a list of measured and predicted phases of these elements, in the same method. Most of those were relaxed by a learned potential and then loosely by DFT, which in a few left the potential's cell as it was.", "In our tests the cohesive energies of 22 transition metals missed by 0.4 eV per atom on average, and a compound carries its elements' errors in proportion.", "The states at the Fermi level are averaged over about 0.1 eV.", "A label such as Sc1 counts that element's sites, in the structure's order.", "Our list of phases has no other structure of this formula, so none was compared."], "structure": {"cell": {"a": 6.357, "b": 3.674, "c": 6.407, "beta": 109.36}, "sites": [["Sc", "1a", 0, 0, 0], ["Sc", "1e", 0.5, 0.5, 0], ["Hf", "1f", 0, 0.5, 0.5], ["Ti", "1g", 0.5, 0, 0.5], ["P", "2m", 0.2536, 0, 0.7441], ["P", "2n", 0.2589, 0.5, 0.2602]], "relaxed_in": "r²SCAN", "before_relaxation": {"source": "a calculated one from the Alexandria database", "space_group": "P2/m", "cell": {"a": 6.356, "b": 3.668, "c": 6.419, "beta": 109.35}, "sites": [["Sc", "1a", 0, 0, 0], ["Sc", "1e", 0.5, 0.5, 0], ["Hf", "1f", 0, 0.5, 0.5], ["Ti", "1g", 0.5, 0, 0.5], ["P", "2m", 0.2543, 0, 0.7448], ["P", "2n", 0.2593, 0.5, 0.2599]]}}, "values": {"formation_energy_eV_per_atom": -1.509, "energy_above_hull_meV_per_atom": 44, "cohesive_energy_eV_per_atom": 5.59, "band_gap_eV": 0.0, "states_at_fermi_level_per_eV_per_atom": 0.47, "unenhanced_sommerfeld_coefficient_mJ_per_K2_per_mol_of_atoms": 1.1, "density_g_per_cm3": 5.18, "volume_Å3_per_atom": 17.65, "magnetic_order": "none", "list_of_orders": [{"order": "parallel spins (0.2 μB on Ti)", "energy_meV_per_magnetic_atom": -3.5}, {"order": "no moments", "energy_meV_per_magnetic_atom": 0}], "formation_energy_with_spin_orbit_eV_per_atom": -1.508, "band_gap_with_spin_orbit_eV": 0.0, "states_at_fermi_level_with_spin_orbit_per_eV_per_atom": 0.47, "dimensions_of_bonding": 3, "is_polar": false, "nearest_neighbours_Å": {"Ti–P": 2.55, "Hf–P": 2.6, "Sc–P": 2.61}, "neighbours": {"Sc1": "6 P at 2.65 Å, 6 Sc at 3.67 Å, 2 Ti at 3.69 Å and 4 Hf at 3.69 Å [ScP₆ octahedron]", "Sc2": "6 P at 2.61 Å, 6 Sc at 3.67 Å, 2 Hf at 3.69 Å and 4 Ti at 3.69 Å [ScP₆ octahedron]", "Hf": "6 P at 2.60 Å, 4 Ti at 3.67 Å, 2 Hf at 3.67 Å and 6 Sc at 3.69 Å [HfP₆ octahedron]", "Ti": "6 P at 2.55 Å [TiP₆ octahedron]", "P1": "1 Ti at 2.55 Å, 2 Hf at 2.60 Å and 3 Sc (2 at 2.61 and 1 at 2.65 Å)", "P2": "2 Ti at 2.55 Å, 1 Hf at 2.60 Å and 3 Sc (1 at 2.61 and 2 at 2.65 Å)"}, "shortest_distances_of_other_pairs_Å": {"Ti–Ti": 3.67}, "lowest_mixture_of_other_formulas": [{"formula": "Sc2HfP3", "space_group": "C2/m", "share_of_atoms": 0.75, "formation_energy_eV_per_atom": -1.633, "structure_is_from": "Alexandria"}, {"formula": "TiP", "space_group": "P6_3/mmc", "share_of_atoms": 0.25, "formation_energy_eV_per_atom": -1.314, "structure_is_from": "the Materials Project"}], "energy_above_that_mixture_meV_per_atom": 44}, "notes_on_the_results": {"notes": ["Through its 6 P, Sc1 shares edges with 6 Sc, 4 Hf and 2 Ti, and corners with 6 Ti. Through its 6 P, Sc2 shares edges with 6 Sc, 2 Hf and 4 Ti, and corners with 6 Hf. Through its 6 P, Hf shares edges with 6 Sc, 2 Hf and 4 Ti, and corners with 6 Sc. Through its 6 P, Ti shares edges with 6 Sc, 4 Hf and 2 Ti, and corners with 6 Sc.", "The formation energy is relative to hcp Sc (ferromagnetic in r²SCAN, unlike the real metal; the moments lower that metal by about 40 meV per Sc atom), hcp Hf, ω-Ti (lower in r²SCAN than its usual form) and black P (measured enthalpies usually start from red P or else from white P, which lies higher).", "This is the lowest state found from 11 collinear starts. The list's distances and energies, per Ti, are from rougher runs with fewer k-points, on the structure relaxed from parallel spins. With the two compared states relaxed and with the full k-points, the lowest of them loses its moments."]}, "run_times": {"relaxation_and_ground_state": ["The learned potential PET-MAD, first guess at the structure, which DFT may not use (8 atoms): 13 s on 4 vCPUs (AMD EPYC).", "r²SCAN single point, 12 runs (8 atoms): from 10 s (240 k-points, light settings) to 23 s (240 k-points, spin-polarised, light settings) on 4 vCPUs (AMD EPYC), summing to 2.6 min.", "r²SCAN single point, 12 runs: from 10 s (8 atoms, 616 k-points) to 44 s (32 atoms, 60 k-points, spin-polarised, light settings) on 16 vCPUs (AMD EPYC), summing to 3.7 min.", "r²SCAN relaxation, 2 runs (8 atoms, 250 k-points, spin-polarised, 5 steps): 16 to 17 s each on 16 vCPUs (AMD EPYC).", "r²SCAN single point with band energies (8 atoms, 324 k-points, bands at 446 k-points): 14 s on 16 vCPUs (AMD EPYC).", "r²SCAN single point with density of states (8 atoms, 128 k-points, 1,024-point k-mesh for the density of states): 9 s on 16 vCPUs (AMD EPYC).", "r²SCAN+SOC single point with density of states (8 atoms, 128 k-points, 1,024-point k-mesh for the density of states): 24 s on 16 vCPUs (Intel Xeon).", "Together these used 92 vCPU-minutes."]}}